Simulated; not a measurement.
{"formula": "K2ZnBr3Cl", "space_group": "P2_1/m", "property": "band gap", "method": {"name": "HSE06, without phonons or spin–orbit coupling, but for the values that name the coupling", "program": "dft"}, "notes": ["Coordinates of k are in the reciprocal axes of the conventional cell."], "structure": {"cell": {"a": 6.823, "b": 7.349, "c": 9.102, "beta": 109.18}, "sites": [["K", "2e", 0.194, 0.25, 0.0406], ["K", "2e", 0.3055, 0.25, 0.5786], ["Zn", "2e", 0.7866, 0.25, 0.2192], ["Br", "2e", 0.6196, 0.25, 0.9395], ["Br", "4f", -0.0155, 0.4926, 0.7193], ["Cl", "2e", 0.561, 0.25, 0.3513]], "relaxed_in": "r²SCAN+rVV10", "starting_structure": "a calculated one, made by putting other elements into a structure from the Materials Project or the Crystallography Open Database and relaxing it with the learned potential PET-OMat"}, "values": {"band_gap_eV": 5.06, "gap_type": "indirect, but nearly direct", "valence_top_at": "zone-boundary point k = (0, 0, 0.5)", "conduction_bottom_at": "Γ", "least_direct_gap_eV": 5.08, "least_direct_gap_at": "Γ", "band_gap_with_spin_orbit_eV": 5.02}, "ground_state": {"method": "r²SCAN+rVV10", "program": "dft", "energy_above_hull_meV_per_atom": 5, "band_gap_eV": 4.37, "magnetic_order": "none"}, "notes_on_the_results": {"notes": ["The gap with spin–orbit coupling is HSE06's, less the 0.04 eV that the coupling takes from the gap in r²SCAN on this structure."], "on_the_method": {"known_error": "In our tests on ten ionic halides to which it gave 4 to 6 eV, HSE06 was 1.1 to 2.6 eV narrower than the measured band gap."}}, "run_times": {"this_property": ["HSE06 single point with band energies (14 atoms, 18 k-points, bands at 4 k-points): 10 s on 16 vCPUs (Intel Xeon 6975P-C).", "r²SCAN single point (14 atoms, 24 k-points): 13 s on 4 vCPUs (Intel Xeon).", "r²SCAN single point (14 atoms, 100 k-points): 11 s on 16 vCPUs (Intel Xeon).", "r²SCAN single point with band energies (14 atoms, 24 k-points, bands at 76 k-points): 10 s on 16 vCPUs (Intel Xeon).", "r²SCAN single point with band energies (14 atoms, 24 k-points, bands at 10 k-points): 36 s on 4 vCPUs (Intel Xeon).", "r²SCAN+SOC single point with band energies (14 atoms, 24 k-points, with a search for the band edges over many further k-points): 27 s on 16 vCPUs (Intel Xeon).", "Together these used 19 vCPU-minutes.", "Of these, the runs added for a study of the band edges with spin–orbit coupling (methods run: r²SCAN, r²SCAN+SOC) used 16 vCPU-minutes.", "A calculation may also rest on runs that weren't added for it."]}}